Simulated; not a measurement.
{"formula": "LaNi2Sb2", "space_group": "C2/m", "property": "relaxed structure and formation energy", "method": {"name": "r²SCAN", "program": "dft", "known_error": "On compounds other than oxides and halides in our tests, it missed measured formation enthalpies by 0.06 eV per atom and volumes by 1.6% on average. Its competing phases and elements may have used any of our builds. Put on one zero, their energies agreed within 0.13 meV per atom in nine of ten, but about one magnetic run in fifty ended in another state."}, "notes": ["A learned potential took the relaxation's first steps, and DFT finished it. No distortion of lower symmetry was looked for, except any that an order of spins or orbitals brings, so the crystal may be unstable against one.", "The values with spin–orbit coupling rest on a further run, with no atom moved. All the others leave it out.", "The hull is built from a list of measured and predicted phases of these elements, in the same method. Most of those were relaxed by a learned potential and then loosely by DFT, which in a few left the potential's cell as it was.", "In our tests the cohesive energies of 22 transition metals missed by 0.4 eV per atom on average, and a compound carries its elements' errors in proportion.", "The states at the Fermi level are averaged over about 0.1 eV.", "The formation energy is relative to double hcp La, ferromagnetic fcc Ni and rhombohedral Sb."], "values": {"formation_energy_eV_per_atom": -0.711, "energy_above_hull_meV_per_atom": 31, "cohesive_energy_eV_per_atom": 4.38, "band_gap_eV": 0.0, "states_at_fermi_level_per_eV_per_atom": 0.45, "unenhanced_sommerfeld_coefficient_mJ_per_K2_per_mol_of_atoms": 1.07, "density_g_per_cm3": 8.06, "volume_Å3_per_atom": 20.59, "magnetic_order": "none", "formation_energy_with_spin_orbit_eV_per_atom": -0.709, "band_gap_with_spin_orbit_eV": 0.0, "states_at_fermi_level_with_spin_orbit_per_eV_per_atom": 0.45, "dimensions_of_bonding": 3, "is_polar": false, "nearest_neighbours_Å": {"Ni–Sb": 2.5, "La–Ni": 3.27}, "neighbours": {"La": "8 Ni (4 at 3.27 and 4 at 3.61 Å) and 8 Sb (2 at 3.33, 4 at 3.50 and 2 at 3.56 Å) [2 more Sb at 3.77 Å]", "Ni": "4 Sb (2 at 2.50 and 2 at 2.53 Å), 1 Ni at 2.65 Å and 4 La (2 at 3.27 and 2 at 3.61 Å) [2 more Ni at 3.15 Å]", "Sb": "4 Ni (2 at 2.50 and 2 at 2.53 Å), 1 Sb at 2.98 Å and 4 La (1 at 3.33, 2 at 3.50 and 1 at 3.56 Å) [1 more Sb at 3.47 Å]"}, "lowest_mixture_of_other_formulas": [{"formula": "LaSb", "space_group": "Fm-3m", "share_of_atoms": 0.4, "formation_energy_eV_per_atom": -1.534, "structure_is_from": "the Materials Project"}, {"formula": "NiSb", "space_group": "P6_3/mmc", "share_of_atoms": 0.4, "formation_energy_eV_per_atom": -0.255, "structure_is_from": "the Materials Project"}, {"formula": "Ni", "share_of_atoms": 0.2}], "energy_above_that_mixture_meV_per_atom": 5}, "structure": {"cell": {"a": 6.208, "b": 6.331, "c": 5.982, "beta": 118.88}, "sites": [["La", "2a", 0, 0, 0], ["Ni", "4h", 0, 0.2092, 0.5], ["Sb", "4i", 0.3888, 0, 0.7162]], "relaxed_in": "r²SCAN", "before_relaxation": {"source": "a calculated one from the Alexandria database", "space_group": "C2/m", "cell": {"a": 6.238, "b": 6.38, "c": 6.003, "beta": 118.98}, "sites": [["La", "2a", 0, 0, 0], ["Ni", "4h", 0, 0.2091, 0.5], ["Sb", "4i", 0.3904, 0, 0.7169]]}}, "notes_on_the_results": {"notes": ["The crystal lies 31 meV per atom above another structure of this formula, one built by analogy with a form of PrNi₂Sb₂, in space group P4/nmm. That structure has a formation energy of −0.742 eV per atom and 20.2 Å³ per atom, and is listed with 10 atoms in its primitive cell. On its own mesh of k-points, that structure's gap is zero in r²SCAN.", "No lower state came from starting with parallel spins."]}, "run_times": {"relaxation_and_ground_state": ["The learned potential PET-OMat, first guess at the structure, which DFT may not use (5 atoms): 10 s on 4 vCPUs (Intel Xeon).", "r²SCAN single point, 5 runs (5 atoms): from 13 s (360 k-points, spin-polarised, light settings) to 18 s (896 k-points) on 4 vCPUs (Intel Xeon), summing to 76 s.", "r²SCAN relaxation, 2 runs (5 atoms): 14 s (360 k-points, 5 steps) and 20 s (896 k-points, 4 steps) on 16 vCPUs (Intel Xeon).", "r²SCAN single point with band energies (5 atoms, 490 k-points, bands at 578 k-points): 11 s on 16 vCPUs (Intel Xeon).", "r²SCAN single point with density of states (5 atoms, 180 k-points, 1,440-point k-mesh for the density of states): 18 s on 4 vCPUs (Intel Xeon).", "r²SCAN+SOC single point with density of states (5 atoms, 180 k-points, 1,440-point k-mesh for the density of states): 27 s on 16 vCPUs (Intel Xeon).", "Together these used 26 vCPU-minutes."]}}